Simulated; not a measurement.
{"material": "WTeS on MoSi₂N₄", "family": "stacked monolayers of unlike semiconductors", "design": {"first": "MoSi2N4", "second": "WTeS"}, "what": "The band offsets of one monolayer on another. The barrier for an electron is the second sheet's conduction edge less the first's, and for a hole the first's valence edge less the second's. Where a sheet's two faces are of different elements, the one named last faces the other sheet. A polar sheet's free structure may be given either way up. No sheet's stability was tested. Structures are Cartesian, in Å.", "method": "Each free sheet is relaxed in r²SCAN+rVV10 within its structure type, after a rough relaxation in PBEsol. Its band edges against the vacuum are HSE06's, with r²SCAN's shift by spin–orbit coupling. A slightly strained common cell, relaxed in r²SCAN+rVV10, adds the dipole that joining makes. It stands for a twisted or incommensurate stack, on which the spacing and binding depend. The sheets' mixing of states and screening of each other are left out, as are excitons, and an alloy is one ordered cell. All is in VASP, without spin polarisation.", "check_against_measurements": {"summary": "No barrier for electrons was scored against a measurement in this family. Five between dichalcogenides of Mo, W or Pt were missed by 0.07 eV on average (Baranowski 2017, Li 2021, Catanzaro 2023, Zhao 2024, Zhang 2025). The one that was found for another sheet, from MoS₂ into BN, is converted from two measurements for holes that disagree (Xing 2020, Huberich 2026), and the calculation is 1.3 eV under their mean. The barrier for holes failed its check, mostly through doubtful measurements that it missed by up to 2.8 eV, as from WSe₂ into SnS₂ (Zribi 2019). It was 0.4 to 0.5 eV too small into BN from three dichalcogenides (Ulstrup 2019, Sushko 2020, Magorrian 2022), and 0.4 too large from MoSe₂ into PbI₂ (Xiao 2020). From WS₂ into GaS it is 0.97 eV, against 0.58 for stoichiometric GaS and 0.92 for a sulphur-poor film (Lu 2021). The least change below is a guess from those misses. No binding energy was checked.", "properties": {"barrier for electrons": {"bar": "unchecked", "least_change_taken_as_resolved": "0.6 eV"}}, "failed": {"barrier for holes": "an error in a change of 1.12 eV, against a bar of 0.35 and 1.07 for predicting no change, mostly through three doubtful measurements among nine"}}, "caution": "Some of these results are doubtful; see the notes after them.", "first": {"name": "MoSi2N4", "formula": "MoSi2N4", "structure_type": "seven planes, like MoSi₂N₄", "edges_against_the_facing_vacuum_eV": {"r2SCAN": {"valence": -5.444, "conduction": -3.516}, "HSE06": {"valence": -5.892, "conduction": -3.493}, "HSE06_with_spin_orbit_shift": {"valence": -5.893, "conduction": -3.497}}, "edges_in_this_cell's_zone": ["Γ", "K"], "gap_eV": 2.396, "least_direct_gap_eV": 2.538, "vacuum_rise_from_far_to_facing_side_eV": -0.0, "before_relaxing": {"symbols": ["N", "Si", "N", "Mo", "N", "Si", "N"], "cell": [[2.9484, 0.0, 0.0], [-1.4742, 2.553389, 0.0], [0.0, 0.0, 21.283563]], "positions": [[1.4742, 0.85113, 7.0], [0.0, 1.70226, 7.643982], [0.0, 1.70226, 9.463982], [0.0, 0.0, 10.641782], [0.0, 1.70226, 11.819581], [0.0, 1.70226, 13.639581], [1.4742, 0.85113, 14.283563]]}, "relaxed": {"symbols": ["N", "Si", "N", "Mo", "N", "Si", "N"], "cell": [[2.891217, 0.0, 0.0], [-1.445609, 2.503867, 0.0], [0.0, 0.0, 20.957404]], "positions": [[1.445609, 0.834622, 7.0], [0.0, 1.669245, 7.495911], [0.0, 1.669245, 9.231317], [0.0, -0.0, 10.478702], [0.0, 1.669245, 11.726088], [0.0, 1.669245, 13.461494], [1.445609, 0.834622, 13.957404]]}}, "second": {"name": "WTeS", "formula": "WTeS", "structure_type": "trigonal prisms, like MoS₂", "edges_against_the_facing_vacuum_eV": {"r2SCAN": {"valence": -5.868, "conduction": -4.512}, "HSE06": {"valence": -6.12, "conduction": -4.383}, "HSE06_with_spin_orbit_shift": {"valence": -6.078, "conduction": -4.428}}, "edges_in_this_cell's_zone": ["0.06 Å⁻¹ from Γ", "K"], "gap_eV": 1.649, "least_direct_gap_eV": 1.746, "vacuum_rise_from_far_to_facing_side_eV": 1.481, "before_relaxing": {"symbols": ["S", "W", "Te"], "cell": [[3.1702, 0.0, 0.0], [-1.5851, 2.745474, 0.0], [0.0, 0.0, 17.635568]], "positions": [[0.0, 1.830316, 7.0], [0.0, 0.0, 8.583144], [0.0, 1.830316, 10.635568]]}, "relaxed": {"symbols": ["S", "W", "Te"], "cell": [[3.349885, 0.0, 0.0], [-1.674943, 2.901086, 0.0], [0.0, 0.0, 17.371237]], "positions": [[-0.0, 1.934057, 7.0], [-0.0, 0.0, 8.476005], [-0.0, 1.934057, 10.371237]]}}, "alignment": "type II, with electrons in WTeS and holes in MoSi₂N₄, 1.62 eV apart", "barriers_from_first_into_second_eV": {"electron": -0.78, "hole": 0.034}, "stack": {"principal_strains": [[0.0017, 0.0017], [-0.0017, -0.0017]], "spacing_A": 3.242, "rigid_binding_meV_per_A2": 19.74, "rise_of_second_sheet_by_the_dipole_eV": 0.151, "before_relaxing": {"symbols": ["N", "Si", "N", "Mo", "N", "Si", "N", "N", "Si", "N", "Mo", "N", "Si", "N", "N", "Si", "N", "Mo", "N", "Si", "N", "N", "Si", "N", "Mo", "N", "Si", "N", "S", "W", "Te", "S", "W", "Te", "S", "W", "Te"], "cell": [[5.792311, 0.0, 0.0], [-2.896156, 5.016289, 0.0], [0.0, 0.0, 27.523641]], "positions": [[1.448078, 0.836048, 7.0], [0.0, 1.672097, 7.495911], [0.0, 1.672097, 9.231317], [0.0, 0.0, 10.478702], [0.0, 1.672097, 11.726088], [0.0, 1.672097, 13.461494], [1.448078, 0.836048, 13.957404], [0.0, 3.344192, 7.0], [-1.448078, 4.180241, 7.495911], [-1.448078, 4.180241, 9.231317], [-1.448078, 2.508144, 10.478702], [-1.448078, 4.180241, 11.726088], [-1.448078, 4.180241, 13.461494], [0.0, 3.344192, 13.957404], [4.344234, 0.836048, 7.0], [2.896156, 1.672097, 7.495911], [2.896156, 1.672097, 9.231317], [2.896155, 0.0, 10.478702], [2.896156, 1.672097, 11.726088], [2.896156, 1.672097, 13.461494], [4.344234, 0.836048, 13.957404], [2.896156, 3.344192, 7.0], [1.448078, 4.180241, 7.495911], [1.448078, 4.180241, 9.231317], [1.448078, 2.508144, 10.478702], [1.448078, 4.180241, 11.726088], [1.448078, 4.180241, 13.461494], [2.896156, 3.344192, 13.957404], [2.24077, 0.17, 17.152404], [3.206155, 1.842096, 18.628409], [2.24077, 0.17, 20.523641], [-0.655385, 1.842097, 17.152404], [0.31, 3.514192, 18.628409], [-0.655385, 1.842097, 20.523641], [2.24077, 3.514193, 17.152404], [0.31, 0.17, 18.628409], [2.24077, 3.514193, 20.523641]]}, "relaxed": {"symbols": ["N", "Si", "N", "Mo", "N", "Si", "N", "N", "Si", "N", "Mo", "N", "Si", "N", "N", "Si", "N", "Mo", "N", "Si", "N", "N", "Si", "N", "Mo", "N", "Si", "N", "S", "W", "Te", "S", "W", "Te", "S", "W", "Te"], "cell": [[5.792311, 0.0, 0.0], [-2.896156, 5.016289, 0.0], [0.0, 0.0, 27.568899]], "positions": [[1.448342, 0.836088, 7.000072], [0.00026, 1.672128, 7.497654], [0.000222, 1.672126, 9.232686], [0.000279, 0.000141, 10.479695], [-0.000588, 1.672552, 11.726562], [-0.001304, 1.672749, 13.463689], [1.446417, 0.837979, 13.950146], [0.000268, 3.34423, 7.000086], [-1.447821, 4.180291, 7.497664], [-1.447845, 4.180331, 9.232576], [4.344454, 2.508272, 10.479392], [-1.446817, 4.180812, 11.725474], [-1.446658, 4.18118, 13.461606], [0.00091, 3.345214, 13.955059], [4.344507, 0.836085, 7.0], [2.896418, 1.672131, 7.497644], [2.896395, 1.672158, 9.232539], [2.896583, 3e-06, 10.479072], [2.896439, 1.67155, 11.725219], [2.896242, 1.671488, 13.461049], [4.34284, 0.834108, 13.952519], [2.896415, 3.344238, 7.000297], [1.448337, 4.180292, 7.497671], [1.448418, 4.180243, 9.23263], [1.448218, 2.508085, 10.479574], [1.448278, 4.180015, 11.725849], [1.448907, 4.179448, 13.462295], [2.899553, 3.343391, 13.946021], [2.243077, 0.165884, 17.192534], [3.2048, 1.841909, 18.668915], [2.240134, 0.170384, 20.568648], [-0.653266, 1.844525, 17.191257], [0.308214, 3.513962, 18.672913], [-0.656176, 1.841492, 20.56852], [2.234477, 3.515297, 17.194719], [0.308683, 0.170079, 18.669515], [2.240881, 3.513957, 20.568899]]}}, "notes_on_the_results": {"warnings": ["One barrier is too near zero for this method to settle the type of alignment."]}, "run_times": ["r²SCAN+rVV10 relaxation of a free sheet in VASP, on 11×11 k-points (7 atoms): 274 s on 16 vCPUs (AMD EPYC).", "r²SCAN and HSE06 bands of a free sheet in VASP, on 18×18 k-points, 2 runs (3 to 7 atoms): 421 to 652 s each on 16 vCPUs (AMD EPYC).", "r²SCAN bands of a free sheet with spin–orbit coupling in VASP, on 36×36 k-points, 2 runs (3 to 7 atoms): 406 to 865 s each on 16 vCPUs (AMD EPYC, Intel Xeon).", "r²SCAN+rVV10 relaxation of a free sheet in VASP, on 10×10 k-points (3 atoms): 247 s on 16 vCPUs (Intel Xeon).", "r²SCAN+rVV10 search for the stack's spacing in VASP, on 4×4 k-points (37 atoms): 2,086 s on 16 vCPUs (AMD EPYC).", "r²SCAN+rVV10 relaxation of the stack in VASP, on 4×4 k-points (37 atoms): 576 s on 16 vCPUs (AMD EPYC).", "r²SCAN+rVV10 energy and dipole of the stack in VASP, on 4×4 k-points (37 atoms): 557 s on 16 vCPUs (AMD EPYC).", "r²SCAN+rVV10 energy and dipole of the stack's lower sheet in VASP, on 4×4 k-points (28 atoms): 283 s on 16 vCPUs (AMD EPYC).", "r²SCAN+rVV10 energy and dipole of the stack's upper sheet in VASP, on 4×4 k-points (9 atoms): 96 s on 16 vCPUs (AMD EPYC)."]}